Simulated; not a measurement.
{"formula": "SrTiO3", "space_group": "Pm-3m", "property": "core-level shift in X-ray photoemission", "of": {"line": "Sr 3d", "reference": "strontium, in space group 225"}, "method": {"name": "r²SCAN without spin–orbit coupling, with a core electron taken out of one atom in a supercell of 80 atoms, and the valence electrons relaxed (ΔSCF). Our own script subtracts the reference crystal's result", "program": "VASP 6.6.1, with our DFT code and pydefect 0.10.1 for a charged supercell's images", "known_error": "In our tests on 16 lines of oxides with a gap, 11 shifts were 0.4 to 1.5 eV above the measured ones, by 1.1 on average, and the others, which were Ti's and those of the narrow-gap Bi₂O₂Se, were up to 0.8 below them."}, "notes": ["The hole leaves the supercell charged. The screening part includes a correction of +0.37 eV for its periodic images, with the electrons' permittivity of 5.6 that our DFT code gives in r²SCAN.", "Counted from the valence band's top, as the known error's measurements of such crystals are too, a shift tells as much of that top as of the atom's charge. Counted from the Fermi level, as most spectra are, the line would lie higher by up to that top's real distance from the conduction band. The top is r²SCAN's, whose error differs between kinds of state, so a small shift between two crystals with unlike tops may be the functional's.", "A positive shift is a higher binding energy than the reference's. The initial-state part is from the level's depth in the ground state, and the screening part is positive where the hole is screened less well than in the reference. Satellites, vibrations and surfaces are left out.", "The level's depth is from the crystal's own cell, and the screening part from two runs of the supercell with the same settings, with the hole and without. There the hole's atom is a species of its own, and the others may have softer PAW files.", "The reference was calculated at its measured structure.", "The remaining notes are on the crystal's structure and ground state.", "The gap in r²SCAN is typically 20 to 30% too narrow, by our tests."], "structure": {"cell": {"a": 3.907}, "sites": [["Sr", "1a", 0, 0, 0], ["Ti", "1b", 0.5, 0.5, 0.5], ["O", "3c", 0, 0.5, 0.5]], "relaxed_in": "r²SCAN", "starting_structure": "a measured one from the Crystallography Open Database"}, "values": {"binding_energy_from_the_valence_band_top_eV": 131.43, "binding_energy_shift_eV": -2.77, "initial_state_part_eV": -4.3, "screening_part_eV": 1.53, "counted_from": "the valence band's top", "reference_counted_from": "the Fermi level"}, "measured": ["The measured binding energy of the core level of its Sr atoms is 130.54 eV, for the 3d5/2 line, counted from the valence band's top, by x-ray photoemission, on a Nb-doped single crystal (Chambers et al., arXiv:1006.1378, 2010)."], "ground_state": {"method": "r²SCAN", "program": "our DFT code", "energy_above_hull_meV_per_atom": 0, "magnetic_order": "none"}, "run_times": {"this_property": ["Our DFT code, r²SCAN DFPT permittivity and Born charges with their ground state (5 atoms, 500 k-points, 500-point k-mesh for the density and further k-points of its own for the field's response): 7 s on 4 vCPUs (Intel Xeon).", "pydefect, image-charge correction: 2 s on 4 vCPUs (AMD EPYC).", "Its runs, timed or not, include those on its reference."]}}